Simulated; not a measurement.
{"title": "Cu dissolved in Ti₂N", "series": ["Cu in conducting nitrides, between the sites", "Cu in conducting nitrides, on a metal's site", "Cu in conducting nitrides, on a non-metal's site", "Guests in Ti₂N, between the sites", "Guests in Ti₂N, on the N site", "Guests in Ti₂N, on the Ti site"], "method": "Plane-wave PAW DFT in our DFT code, in a neutral periodic cell of the ideal crystal, of fixed size, at 0 K, with no zero-point energy or spin–orbit coupling. The learned potential PET-MAD-S 1.6 proposed starting structures, and gives none of the values. r²SCAN relaxed them with quicker settings: a 2×2×2 k-mesh, a smearing of 0.2 eV, coarser grids, larger cores for a host's late metals, and plane waves that fade out around 390 eV. r²SCAN's energies are single points at those structures, on a 6×6×6 mesh (interpolated from a coarser one) with that cutoff at 510 eV and a search for lower electronic and magnetic states, and are extrapolated from a smearing of 0.1 eV to none. PBEsol, RPBE and optB86b-vdW gave single points on the coarse mesh, with spin only where r²SCAN has moments and with those structures stretched to each one's own lattice, and take r²SCAN's correction for the mesh.", "definitions": "A solution energy is that of putting one guest atom in the crystal, and is positive where that costs energy. The guest comes from face-centred cubic Cu. A removed host atom goes to a reservoir at either of two limits. Each is where the host meets that pure element (hexagonal close-packed Ti; N₂ gas) or, if that comes first, where the other element's vacancies cost nothing. Each method has its own limits, which are named as in r²SCAN. These are outer bounds, which ignore antisites, the host's other compounds and any that the guest would form. A relaxation volume is by how much the defect would swell the crystal at a fixed shape (which the bulk modulus also assumes), from the cell's pressure. The strain energy is roughly what that swelling would take off the solution energy, and hasn't been taken off. A route's highest saddle includes the making of any vacancy, and so is its activation energy in equilibrium, along its easiest direction. Routes and sites that aren't listed aren't compared, and may be lower.", "known_errors": "These solution energies haven't been checked against measurements. Interstitials' barriers in compounds haven't been checked against measurements. In compounds, activation energies were on average 51% off the measured ones, and 9 of 10 were too high. That misses our mark for the values. In tests, a final mesh 1.6 times as dense moved 9 solution energies by 0.03 eV on average (0.9% of their size, and 0.06 eV at most). Cells of twice the size moved 15 solution energies by 0.05 eV on average (1.4% of their size, and 0.19 eV at most). VASP in our DFT code's place moved 9 solution energies by 0.01 eV on average (0.3% of their size, and 0.03 eV at most).", "host": {"name": "Ti₂N", "structure": "anti-rutile", "space_group": "P4_2/mnm (136)", "r²SCAN lattice constants, Å": [4.935, 4.935, 3.023], "r²SCAN bulk modulus, GPa": 217, "supercell": "96 sites, at least 11.57 Å from their images", "formation energy, eV per atom": {"r²SCAN": -1.47, "PBEsol": -1.47, "RPBE": -1.18, "optB86b-vdW": -1.45}, "r²SCAN chemical potentials, in eV from the pure elements'": {"Ti-rich": {"Ti": 0.0, "N": -4.4}, "N-rich": {"Ti": -2.2, "N": 0.0}}}, "sites": {"on the Ti site": {"solution energy, eV": {"against pure Ti": {"r²SCAN": 3.29, "PBEsol": 3.28, "RPBE": 3.06, "optB86b-vdW": 3.22}, "Ti-rich": {"r²SCAN": 3.29, "PBEsol": 3.28, "RPBE": 3.06, "optB86b-vdW": 3.22}, "N-rich": {"r²SCAN": 1.09, "PBEsol": 1.07, "RPBE": 1.28, "optB86b-vdW": 1.04}}, "agreement": "r²SCAN, PBEsol, RPBE and optB86b-vdW put its value against pure Ti from 3.06 to 3.29 eV, a spread of 7% of r²SCAN's value.", "in r²SCAN": {"guest's nearest atoms' distances, Å": {"N": [2.03, 2.09, 2.1]}, "guest's moment, μB": 0.0, "relaxation volume, Å³": -1.6, "those distances in the perfect crystal, Å": {"N": [2.07, 2.07, 2.07]}, "guest's distance from the site, Å": 0.03, "largest move of a host atom, Å": 0.06, "strain energy of the fixed cell, eV": 0.0, "atoms around the guest (x y z from it, Å)": "N -1.44 -1.43 0.00; N 1.02 1.03 1.52; N 1.02 1.03 -1.52; Ti 2.00 2.01 0.00; Ti -0.45 -2.44 1.48; Ti -0.45 -2.44 -1.48; Ti -2.45 -0.44 1.48; Ti -2.45 -0.44 -1.48; Ti 2.46 -0.44 1.52; Ti 2.46 -0.44 -1.52; Ti -0.44 2.47 1.52; Ti -0.44 2.47 -1.52; Ti 0.03 0.04 3.04; Ti 0.03 0.04 -3.04"}}, "on the N site": {"solution energy, eV": {"against pure N": {"r²SCAN": 7.23, "PBEsol": 7.4, "RPBE": 6.4, "optB86b-vdW": 7.28}, "Ti-rich": {"r²SCAN": 2.82, "PBEsol": 2.99, "RPBE": 2.85, "optB86b-vdW": 2.93}, "N-rich": {"r²SCAN": 7.23, "PBEsol": 7.4, "RPBE": 6.4, "optB86b-vdW": 7.28}}, "agreement": "r²SCAN, PBEsol, RPBE and optB86b-vdW put its value against pure N from 6.40 to 7.40 eV, a spread of 14% of r²SCAN's value.", "in r²SCAN": {"guest's nearest atoms' distances, Å": {"Ti": [2.2, 2.2, 2.27, 2.27, 2.47, 2.47]}, "guest's moment, μB": 0.0, "relaxation volume, Å³": 15.8, "those distances in the perfect crystal, Å": {"Ti": [2.07, 2.07, 2.07, 2.07, 2.07, 2.07]}, "guest's distance from the site, Å": 0.37, "largest move of a host atom, Å": 0.37, "strain energy of the fixed cell, eV": 0.14, "atoms around the guest (x y z from it, Å)": "Ti 0.83 -0.84 -1.85; Ti 0.83 -0.84 1.85; Ti 1.26 1.89 0.00; Ti -1.89 -1.26 0.00; Ti -1.30 1.30 1.66; Ti -1.30 1.30 -1.66; N -0.27 0.26 3.12; N -0.27 0.26 -3.12; Ti 3.16 -1.19 0.00; Ti 1.18 -3.17 0.00"}}, "added, as an interstitial": {"solution energy, eV": {"r²SCAN": 3.39, "PBEsol": 3.28, "RPBE": 3.33, "optB86b-vdW": 3.15}, "agreement": "r²SCAN, PBEsol, RPBE and optB86b-vdW put it from 3.15 to 3.39 eV, a spread of 7% of r²SCAN's value.", "in r²SCAN": {"form": "The guest lies off the sites, 1.93 Å from the nearest.", "guest's nearest atoms' distances, Å": {"Ti": [2.25, 2.25, 2.25, 2.25, 2.82, 2.82, 2.82, 2.82], "N": [2.64, 2.64, 2.64, 2.64]}, "guest's moment, μB": 0.0, "relaxation volume, Å³": 10.1, "atoms around the guest (x y z from it, Å)": "Ti -1.21 -1.71 -0.81; Ti 1.71 -1.21 0.81; Ti 1.21 1.71 -0.81; Ti -1.71 1.21 0.81; N 2.53 0.00 -0.75; N 0.00 2.54 0.75; N 0.00 -2.54 0.75; N -2.54 0.00 -0.75; Ti 1.43 -0.97 -2.22; Ti 0.97 1.43 2.23; Ti -0.97 -1.43 2.23; Ti -1.43 0.97 -2.23; N 2.49 -0.01 2.28; N -0.01 -2.49 -2.28; N 0.01 2.49 -2.28; N -2.49 0.01 2.28", "strain energy of the fixed cell, eV": 0.06}}}, "compared": {"Ti-rich": {"lowest of these sites": {"r²SCAN": "N site", "PBEsol": "N site", "RPBE": "N site", "optB86b-vdW": "N site"}, "each route's highest saddle over the guest on its lowest site, eV": {"as an interstitial": {"r²SCAN": 0.89, "PBEsol": 0.62, "RPBE": 0.78, "optB86b-vdW": 0.53}, "by Ti vacancies": {"r²SCAN": 6.26, "PBEsol": 6.29, "RPBE": 5.46, "optB86b-vdW": 6.04}}, "lowest of these routes": {"r²SCAN": "as an interstitial", "PBEsol": "as an interstitial", "RPBE": "as an interstitial", "optB86b-vdW": "as an interstitial"}}, "N-rich": {"lowest of these sites": {"r²SCAN": "Ti site", "PBEsol": "Ti site", "RPBE": "Ti site", "optB86b-vdW": "Ti site"}, "each route's highest saddle over the guest on its lowest site, eV": {"as an interstitial": {"r²SCAN": 2.63, "PBEsol": 2.53, "RPBE": 2.35, "optB86b-vdW": 2.42}, "by Ti vacancies": {"r²SCAN": 3.59, "PBEsol": 3.79, "RPBE": 3.48, "optB86b-vdW": 3.58}}, "lowest of these routes": {"r²SCAN": "as an interstitial", "PBEsol": "as an interstitial", "RPBE": "as an interstitial", "optB86b-vdW": "as an interstitial"}}}, "run_times": ["r²SCAN relaxation of the perfect supercell, in our DFT code (96 atoms): 59 s on 16 vCPUs (AMD EPYC).", "r²SCAN single points at the full cutoff, on the fine mesh with a search for lower electronic states, and on the coarse mesh, in our DFT code, 7 runs (96 to 97 atoms): 720 to 1,086 s each on 16 vCPUs (AMD EPYC, Intel Xeon).", "single points in PBEsol, RPBE, optB86b-vdW, in our DFT code, 4 runs (96 to 97 atoms): 85 to 595 s each on 8 vCPUs (AMD EPYC).", "relaxations of a reference crystal or molecule in each functional, in our DFT code, 8 runs (1 to 6 atoms): 6 to 43 s each on 8 vCPUs (AMD EPYC).", "a search for single sites' forms with the learned potential PET-MAD-S 1.6, which only proposes structures, 2 runs (96 atoms): 69 to 79 s each on 4 vCPUs (AMD EPYC).", "r²SCAN relaxations of one site, in our DFT code, 2 runs (96 atoms): 63 to 76 s each on 8 vCPUs (AMD EPYC).", "a search for forms and paths with the learned potential PET-MAD-S 1.6, which only proposes structures (97 atoms): 846 s on 8 vCPUs (AMD EPYC).", "a stretch of the search for the lowest path, which is many r²SCAN relaxations and elastic bands, in our DFT code (97 atoms): 1,539 s on 16 vCPUs (AMD EPYC).", "single points in HSE06, in our DFT code (97 atoms): 40 s on one H200."]}